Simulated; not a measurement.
{"formula": "C10Cl8", "space_group": "P2_1/c", "property": "point defect", "of": {"defect": "O on Cl's site", "site": ["Cl", "4e", 0.2454, 0.5694, 0.2563]}, "method": {"name": "HSE06 supercell at one k-point, with the atoms held where r²SCAN+rVV10 left them after a search in PBEsol, and corrected for its size", "program": "VASP 6.6.1, with our DFT code for the band gap and the permittivities, and pydefect 0.10.1 for the correction"}, "notes": ["Only the nearest neighbours are listed, so longer bonds may be left out.", "The remaining notes are on the crystal's structure and ground state.", "In a crystal of molecules, the gap in r²SCAN+rVV10 was typically 35 to 45% narrower than by G₀W₀ in our tests."], "caution": "Some of these results are doubtful; see the notes after them.", "values": {"host_band_gap_eV": 2.91, "stable_charges": [0, -1], "transition_levels": [{"charges": "0/-1", "above_valence_band_eV": 1.89, "below_conduction_band_eV": 1.03}]}, "structure": {"cell": {"a": 9.655, "b": 7.086, "c": 19.317, "beta": 111.02}, "sites": [["C", "4e", 0.0334, 0.1245, 0.2373], ["C", "4e", 0.0578, 0.1752, 0.1162], ["C", "4e", 0.0946, 0.6797, 0.4181], ["C", "4e", 0.1075, 0.1294, 0.316], ["C", "4e", 0.1248, 0.1243, 0.1924], ["C", "4e", 0.1238, 0.6185, 0.3006], ["C", "4e", 0.1855, 0.6376, 0.3769], ["C", "4e", 0.2596, 0.1053, 0.3477], ["C", "4e", 0.277, 0.0723, 0.2267], ["C", "4e", 0.3433, 0.0636, 0.3029], ["Cl", "4e", 0.0176, 0.1822, 0.3759], ["Cl", "4e", 0.1608, 0.2435, 0.5662], ["Cl", "4e", 0.1757, 0.7356, 0.5099], ["Cl", "4e", 0.2454, 0.5694, 0.2563], ["Cl", "4e", 0.3487, 0.1178, 0.4417], ["Cl", "4e", 0.3726, 0.6151, 0.4226], ["Cl", "4e", 0.3777, -0.0074, 0.1754], ["Cl", "4e", 0.4748, 0.4986, 0.156]], "relaxed_in": "r²SCAN+rVV10", "starting_structure": "a measured one from the Crystallography Open Database"}, "ground_state": {"method": "r²SCAN+rVV10", "program": "our DFT code", "energy_above_hull_meV_per_atom": 128, "magnetic_order": "none"}, "notes_on_the_results": {"notes": ["Charges from +1 to −1 were calculated, in a supercell of 144 atoms whose images lie 12.0 Å apart. There, at one mean-value k-point, away from Γ, VASP relaxed eleven defect structures with PBEsol, and then, with r²SCAN+rVV10, the best at each charge that the defect held. A relaxation stops, often at its first step in the second functional, once it is predicted to gain under 4 meV more in the first or 8 meV in the second, and that gain is counted. One that runs out of steps may have up to 50 meV left. The size correction (after Kumagai and Oba) uses a static permittivity of 2.4 to 4.3 by axis. Of three sites it is on the one that is lowest at a charge of −1, by 0.01 and 0.09 eV in PBEsol. Its other charges were started only there, and on another site its levels may differ. Of the eight sites that Cl has, only three were calculated.", "VASP then ran HSE06 on two of the defect's structures and on the perfect cell, with the atoms held. Those are the states that were stable in r²SCAN or might become so, and the hybrid hasn't tested any other charge. The valence-band top is the perfect cell's highest level, moved by r²SCAN's step from its k-point to the true top, and the gap of 2.9 eV is HSE06's by our DFT code.", "As the Fermi level rises through the gap, the defect's charge goes from 0 to −1. (0/−1) lies 1.89 eV above the valence-band top and 1.03 eV below the conduction-band bottom. No positive state was found to be stable in the gap.", "Counting from the valence-band top, the study from r²SCAN+rVV10's energies, in the same gap, has (0/−1) at 1.86 eV.", "At a charge of −1, it has 1 C at 1.26 Å, where Cl had 1 C at 1.72 Å, and lies 0.4 Å off the site. At a charge of 0, with one unpaired electron and 54% of the atoms' spin on two C and one O, it has 1 C at 1.24 Å, where Cl had 1 C at 1.72 Å, and lies 0.6 Å off the site.", "At a charge of 0, HSE06 leaves a force of 0.9 eV/Å, net of any in the perfect cell, on an atom, so that state might gain up to some tenths of an eV by relaxing.", "HSE06 often makes so wide a gap too narrow, by a few tenths of an eV or, in the widest, by over 2 eV, so levels may lie further from one edge or both than is given, and one just inside the true gap may be missed."], "on_the_method": {"known_error": "Only two deep acceptors' levels were checked, which were 0.06 and 0.13 eV deeper than measured."}}, "run_times": {"this_property": ["Our DFT code, r²SCAN single point, 2 runs (72 atoms): 8 s (8 k-points) and 27 s (36 k-points) on 16 vCPUs (Intel Xeon).", "Our DFT code, r²SCAN single point with band energies, 4 runs (72 atoms): from 30 s (18 k-points, bands at 4 k-points) to 74 s (8 k-points, bands at 38 k-points) on 16 vCPUs, summing to 3.6 min.", "Our DFT code, HSE06 single point with band energies (72 atoms, 4 k-points, bands at 3 k-points): 4.3 min on 32 vCPUs (Intel Xeon).", "Our DFT code, r²SCAN DFPT Γ-point phonons, permittivity and Born charges with their ground state (72 atoms, 12 k-points, further k-points of its own for the field's response): 8.0 min on 16 vCPUs (Intel Xeon).", "pydefect, finite-size charge corrections, 11 runs: 2 to 4 s each on 4 vCPUs (AMD EPYC), summing to 30 s.", "Its runs, timed or not, include those on the perfect crystal, and the semilocal search for the defect's structures."]}}